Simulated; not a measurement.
{"formula": "LaB3O6", "space_group": "C2/c", "property": "point defect", "of": {"defect": "Tb on La's site"}, "method": {"name": "r²SCAN supercell at one k-point, searched from several starting structures in PBEsol, corrected for its size, and set against HSE06's band edges, with the 4f electrons of Tb held in the core, as many as Tb³⁺ has", "program": "VASP 6.6.1, with our DFT code for the band edges and the permittivity, and pydefect 0.10.1 for the correction", "known_error": "This sort of defect wasn't checked systematically, but donors' levels deeper than 0.1 eV were 0.4 eV from measured ones on average, and anion vacancies' 0.6 eV; any level at which the 4f shell of Tb gains or loses an electron is missing, and so is any charge that needs one; formation energies were 0.5 eV off for Schottky and Frenkel pairs, nearly all in halides, and a like calculation of neutral oxygen vacancies was 0.8 eV off."}, "notes": ["Charges from +2 to −2 were calculated, in a supercell of 80 atoms whose images lie 9.9 Å apart. There, at one mean-value k-point, away from Γ, VASP relaxed 16 defect structures with PBEsol, and then, with r²SCAN, the best at each charge that the defect held. A relaxation stops, often at its first step in the second functional, once it is predicted to gain under 4 meV more in the first or 8 meV in the second, and that gain is counted. One that runs out of steps may have up to 50 meV left. The size correction (after Kumagai and Oba) uses a static permittivity of 8.1 to 9.5 by axis.", "An electron that might trap itself beside it wasn't sought. Only the nearest neighbours are listed, so longer bonds may be left out.", "The remaining notes are on the crystal's structure and ground state.", "The gap in r²SCAN is typically 20 to 30% too narrow, by our tests."], "caution": "Some of these results are doubtful; see the notes after them.", "values": {"stable_charges": null, "transition_levels": null, "formation_energy_with_fermi_level_at_valence_band_top_eV": null, "formation_energy_with_fermi_level_in_mid_gap_eV": null}, "structure": {"cell": {"a": 9.943, "b": 8.177, "c": 6.515, "beta": 127.09}, "sites": [["La", "4e", 0, 0.1994, 0.25], ["B", "4e", 0, 0.7784, 0.25], ["B", "8f", 0.2264, 0.4304, 0.08], ["O", "8f", 0.1029, 0.3123, 0.9893], ["O", "8f", 0.1062, 0.1142, 0.7163], ["O", "8f", 0.2012, 0.4162, 0.4957]], "relaxed_in": "r²SCAN", "starting_structure": "a measured one from the Crystallography Open Database"}, "ground_state": {"method": "r²SCAN", "program": "our DFT code", "energy_above_hull_meV_per_atom": 7, "magnetic_order": "none"}, "notes_on_the_results": {"notes": ["The band edges are HSE06's, by our DFT code, 7.4 eV apart. Aligned by the mean electrostatic potential, HSE06's valence-band top lies 0.85 eV below r²SCAN's, and its conduction-band bottom 1.03 eV above r²SCAN's, whose gap is 5.52 eV with the supercell's settings. Unless it is said below, a deep level stays put while those edges move, so its depth changes by that edge's shift.", "The defect's levels aren't settled, since at a charge of −1 a run didn't finish or didn't settle.", "The study goes on without counting those runs of the defect, so none of the numbers below is settled. That leaves no calculated state at a charge of −1, though one there may be stable. It may lie far lower, so any formation energy below may be far too high, and any charge beyond those that were calculated is a guess. As the Fermi level rises through the gap, the defect's charge goes from +1 to 0. (+1/0) lies 0.77 eV above the valence-band top and 6.62 eV below the conduction-band bottom: its hole traps itself on a single O (one with 1 B, 1 La and 1 Tb neighbours). That comes from the closed shell's own orbital, counted from the band edge, which avoids the self-interaction that spreads such a carrier. This level moves with that edge, so HSE06's shift is no part of its depth. This study doesn't try the perfect crystal, which may trap a hole as deeply by itself.", "At a charge of 0, it has 10 O at 2.29 to 2.97 Å, where La had 10 O at 2.42 to 2.83 Å. At a charge of +1 the defect has the trapped hole. 70% of its orbital is on one O, with 19% in all on two more O nearby. The first O's bond to B, of 1.34 Å, lengthens by 0.02 Å, its bond to La, of 2.44 Å, lengthens by 0.14 Å, and its bond to Tb, of 2.46 Å, lengthens by 0.45 Å. The O moves 0.31 Å relative to those neighbours.", "Formation energy, not settled: 0.49 eV with the Fermi level in mid-gap (−0.28 eV at the valence-band top and 0.49 eV at the conduction-band bottom), under the conditions of growth that favour the defect most, with chemical potentials, counted from the elements at 0 K, of −8.73 eV for Tb and −8.50 eV for La, in equilibrium with solid LaBO₃ from the Materials Project and solid TbBO₃ (structure by analogy). Where the energy is below zero, the defect would form until it had moved the Fermi level. The competing phases have Tb only as trivalent, so a real phase with another valence could raise the defect's least cost. These energies put the crystal 7 meV per atom above its competing phases of other formulas, which is within the functional's error, so it is taken as level with them, which narrows the chemical potentials' range or fixes them.", "At a charge of +1 the defect can capture an electron from the conduction-band bottom, which frees 6.62 eV. Its luminescence isn't settled, since its levels aren't, so these numbers are only for information. The atoms then move, by 3.9 amu^½ Å in mass-weighted distance, and give 1.34 eV to phonons, so the emission peaks at 5.28 eV. Of that relaxation, 0.40 eV is the correction for the cell's size, mostly for the ions' polarisation beyond it. The motion and its forces are only those within the cell. By the forces that set off that motion, the phonons' mean energy is 89 meV, and so the Huang–Rhys factor is 15. That makes the band 0.82 eV wide at half its height in the cold, and 0.84 eV at 300 K. The two states' parabolas cross 5.2 eV up, which is the classical barrier to capture without light. Any error in HSE06's gap passes into these energies.", "At a charge of −1 at least one starting structure didn't settle, or rearranged the whole cell, and is left out. The 4f electrons of Tb are held in the core, so any band edge, level or trapping that they would bring is left out. Much of the conduction-band bottom lies on La, whose 4f levels r²SCAN misplaces, so the defect's levels are less sure than usual.", "Another form of this crystal is 5 meV per atom lower, so this one may be unstable to a distortion that this supercell can't hold."]}, "run_times": {"this_property": ["Our DFT code, r²SCAN single point (20 atoms, 48 k-points): 12 s on 4 vCPUs (AMD EPYC).", "Our DFT code, HSE06 single point with band energies (20 atoms, 3×3×3 k-mesh, bands at 2 k-points): 50 s on 16 vCPUs (AMD EPYC).", "Our DFT code, r²SCAN single point with band energies (20 atoms, 100 k-points, bands at 4 k-points): 13 s on 4 vCPUs (AMD EPYC).", "Our DFT code, r²SCAN DFPT Γ-point phonons, permittivity and Born charges with their ground state (20 atoms, 48 k-points, further k-points of its own for the field's response): 25 s on 16 vCPUs (AMD EPYC).", "pydefect, finite-size charge corrections, 20 runs: 2 to 4 s each on 4 vCPUs (AMD EPYC), summing to 55 s.", "Its runs, timed or not, include those on the perfect crystal, and any on an element, but not those behind its hull of competing phases."]}}